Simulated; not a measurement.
{"formula": "AlCrIrO6", "space_group": "P4_2nm", "property": "Mössbauer parameters", "of": {"nucleus": "193Ir"}, "method": {"name": "r²SCAN", "program": "dft", "known_error": "These runs use the DFT code's usual PAW data, as the ground state did."}, "notes": ["The hyperfine field rests on the calculated magnetic order, leaves out its orbital and dipolar parts, which can be as large, and isn't given as a value. It has hardly been tested at this nucleus, and may be several times off.", "Spin–orbit coupling is left out, which can move the gradients at and beside Ir. In our tests it moved some heavy elements' by next to nothing, and Bi's in Bi₂Se₃ by over half.", "The gradients are those of the magnetic state, whose order, uneven filling of the orbitals or slight distortion can give a site a gradient or an asymmetry that the structure's symmetry forbids.", "The gradient at Ir depends on how its open d shell is filled, which spin–orbit coupling, left out here, can change. In our tests on four salts of Fe with nearly degenerate d orbitals, the splittings were mostly 1.6 to 3 times too large.", "Where the asymmetry is near 1, the signs and Vzz's axis say little.", "The remaining notes are on the crystal's structure and ground state.", "The magnetic orders were compared without spin–orbit coupling, which is strong on Ir, and can change which is lowest.", "r²SCAN+U can choose the wrong magnetic order, or give one to a crystal that really has none."], "caution": "The crystal's structure or ground state is in some doubt; see the notes after the results.", "structure": {"cell": {"a": 4.436, "c": 8.898}, "sites": [["Al", "2a", 0, 0, 0], ["Cr", "2a", 0, 0, 0.3324], ["Ir", "2a", 0, 0, 0.6674], ["O", "4c", 0.1949, 0.1949, 0.8372], ["O", "4c", 0.196, 0.196, 0.1636], ["O", "4c", 0.1998, 0.1998, 0.498]], "relaxed_in": "r²SCAN+U (U = 1 eV on Cr)", "starting_structure": "a calculated one from the Alexandria database"}, "values": {"sites": {"Ir": {"isomer_shift_mm_per_s": 0.13, "quadrupole_splitting_mm_per_s": -5.21, "Vzz_1e21_V_per_m2": -30.2, "asymmetry": 0.87, "Vzz_axis": "along c", "contact_hyperfine_field_T": null}}}, "ground_state": {"method": "r²SCAN+U", "program": "dft", "energy_above_hull_meV_per_atom": 15, "magnetic_order": "antiferromagnetic"}, "notes_on_the_results": {"notes": ["The parameters are for atoms at rest. Velocities are for the γ ray of 73 keV. They are calculated without the U, on the structure and in the magnetic order that r²SCAN+U gave. The splitting has the sign of eQVzz, for the ground level's tabulated quadrupole moment Q of +751 mb (Stone, IAEA, INDC(NDS)-0833, 2021).", "At Ir the calculation gives a contact hyperfine field of size 37.8 T.", "By Löwdin's projections in the DFT code, Ir's d orbitals hold 6.76 electrons, and dxy + dx²−y² − (dxz + dyz)/2 − dz² is −0.23, with z along the axis of Vzz. These counts move charge from anions to cations, so they compare only between sites with like neighbours, and to about 0.03 electron. A positive imbalance makes Vzz more positive, but uneven p orbitals, which aren't counted, often outweigh it.", "The isomer shift is against Ir metal, from the density at the nucleus by a straight line that is fitted to the measured shifts of 7 sites. So few sites make the known error itself unsure, and five of them are complex ions, which we calculated in salts of our own choice.", "The remaining notes are on the crystal's structure and ground state.", "The electrons with a U may settle in several states, and this is the lowest that a search found in this cell.", "The crystal has moments on Ir, which has no U, and in our tests on such compounds so narrow a gap in r²SCAN+U was typically a seventh of HSE06's.", "We don't give the band gap with spin–orbit coupling, which is in doubt."]}, "run_times": {"this_property": ["r²SCAN single point with electric field gradients (36 atoms, 147 k-points, spin-polarised): 3.8 min on 4 vCPUs (Intel Xeon).", "r²SCAN single point (36 atoms, 32 k-points, spin-polarised): 77 s on 4 vCPUs (AMD EPYC).", "r²SCAN single point, 2 runs (36 atoms, 147 k-points, spin-polarised): 54 s each on 16 vCPUs (AMD EPYC).", "Together these used 49 vCPU-minutes."]}}